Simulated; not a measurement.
{"material": "amorphous Zr₅₄Cu₄₆", "nominal_atomic_percent": {"Cu": 46.0, "Zr": 54.0}, "how_its_cells_were_made": "The learned potential PET-MAD-S 1.6 cooled 6 melts of about 100 atoms (starting temperature 1800 to 1900 K) at 14 to 15 K/ps, with its pressure corrected to DFT's, to 45% of their starting temperature, and then to 300 K in a few ps. VASP, in r²SCAN at one k-point, without spin, then relaxed each glass's atoms and volume at 0 K. So fast a quench leaves more disorder than a real glass has, and the composition may really crystallise or unmix.", "cell": "Number 1 of 6. One cell's values scatter about the glass's.", "atoms_in_the_cell": {"Cu": 46, "Zr": 54}, "structure": {"method": "A learned potential's quench, relaxed in r²SCAN by VASP.", "cubic_cell_side_angstrom": 12.137, "positions_angstrom": {"Cu": [[9.13, 7.38, 7.04], [0.91, 9.86, 2.4], [6.4, 4.18, 8.05], [9.3, 3.6, 4.25], [1.03, 10.08, 11.94], [0.42, 7.61, 3.6], [1.35, 11.96, 4.03], [0.17, 0.23, 11.51], [4.11, 2.75, 6.44], [3.69, 3.94, 8.56], [2.79, 3.88, 4.63], [9.59, 6.72, 0.21], [11.33, 9.51, 7.94], [5.68, 8.88, 0.07], [1.48, 8.59, 7.94], [7.17, 11.65, 5.92], [5.26, 5.86, 9.32], [10.26, 7.47, 2.51], [4.94, 0.49, 6.62], [8.47, 9.09, 8.79], [7.6, 10.05, 4.09], [8.14, 8.3, 11.14], [10.28, 2.35, 2.13], [1.64, 1.81, 5.59], [6.58, 3.97, 10.48], [3.14, 9.0, 9.97], [1.86, 2.15, 2.81], [2.64, 11.71, 6.12], [3.16, 10.43, 3.16], [10.29, 4.34, 8.73], [6.53, 0.56, 3.89], [1.96, 5.83, 11.97], [5.3, 1.84, 2.16], [1.7, 3.75, 10.01], [6.56, 6.89, 7.4], [5.33, 8.87, 2.63], [9.23, 0.55, 7.23], [4.1, 7.06, 11.24], [6.09, 3.97, 1.01], [11.31, 8.31, 5.79], [6.6, 9.32, 6.93], [2.27, 1.4, 10.77], [4.12, 1.71, 0.13], [1.08, 7.94, 10.55], [3.63, 3.54, 1.9], [8.99, 7.84, 4.57]], "Zr": [[10.63, 8.26, 10.31], [6.99, 11.64, 8.56], [4.21, 11.39, 10.92], [1.47, 9.51, 5.24], [11.9, 12.04, 6.46], [11.72, 0.25, 2.23], [10.91, 4.87, 1.85], [3.18, 8.96, 0.83], [6.75, 1.51, 11.75], [0.2, 7.64, 0.91], [9.85, 1.15, 11.87], [7.9, 8.64, 1.75], [6.93, 2.17, 6.25], [10.6, 9.95, 3.66], [10.85, 5.87, 4.89], [6.72, 6.28, 11.93], [4.66, 6.25, 1.75], [8.96, 4.0, 11.82], [1.08, 4.0, 7.24], [8.36, 6.0, 9.33], [2.39, 12.13, 1.16], [8.1, 5.64, 2.71], [7.54, 10.78, 11.39], [6.42, 7.36, 4.63], [11.7, 2.04, 9.53], [3.83, 1.12, 4.23], [2.32, 1.4, 8.15], [7.79, 2.47, 2.4], [3.97, 8.12, 6.76], [10.1, 11.48, 9.42], [10.47, 2.85, 6.67], [1.59, 6.34, 5.85], [9.23, 10.04, 6.39], [3.98, 4.19, 11.34], [5.43, 11.32, 1.64], [0.73, 2.93, 0.45], [11.98, 3.02, 4.16], [8.57, 11.67, 2.0], [1.63, 5.21, 2.6], [10.51, 10.1, 0.44], [11.6, 6.61, 7.96], [9.45, 0.7, 4.6], [4.51, 5.37, 6.41], [5.19, 1.86, 9.15], [8.4, 2.33, 9.16], [5.0, 10.34, 4.97], [8.0, 5.04, 6.02], [4.02, 10.7, 8.12], [3.4, 7.42, 3.93], [5.88, 8.52, 9.54], [11.73, 5.28, 10.74], [5.65, 4.17, 3.93], [1.05, 10.88, 9.4], [2.54, 6.32, 9.05]]}}, "density": {"method": "The volume that VASP's r²SCAN gave after the learned potential's quench.", "known_error": "Against 31 measured amorphous metals it was 3% high on average, and its root-mean-square error in a change was 9%.", "g_per_cm3": 7.29}, "resistivity": {"method": "Calculated by the Kubo–Greenwood formula, in r²SCAN without spin, by our plane-wave PAW DFT code, at 500 eV on a shifted 3×3×3 mesh. The formula's delta function is broadened to a half-width of 0.1 eV at 1/e of its height. The conductivity is averaged over the axes. The structure is VASP's relaxed one, with no thermal motion, so the temperature enters only by the Fermi function. Spin–orbit coupling, localisation beyond the cell, and a real sample's impurities, voids and surfaces are left out.", "known_error": "It narrowly missed our bar on 93 measured amorphous metals with under 40% of Mn, Fe and Co. It was about 10% low on average, and the root-mean-square error of the logarithm was 26% (32% among films), against 53% for one constant. By a split made afterwards, the 71 that are based on transition metals give 21% against 28%, with 83% of clearly different pairs in the right order, where our bar is 85%. All ten that measure over 300 µΩ cm came out at 0.4 to 0.7 of that. Only one of the 93 held nitrogen, and none was a boride or phosphide of an early transition metal.", "at_300_k_microohm_cm": 181.0, "at_other_broadenings_microohm_cm": {"0.05 eV": 189.0, "0.2 eV": 170.0, "0.4 eV": 163.0}, "notes_on_the_results": {"cautions": ["Among the checked alloys that were calculated at 100 to 200 µΩ cm, one constant did as well as this method (22%), so a small difference from another such alloy may not be real."]}}, "density_of_states": {"method": "Our sums over the same levels, in r²SCAN without spin, by our plane-wave PAW DFT code, each broadened by exp(−x²/s²) with s = 0.15 eV, and counting both spins.", "known_error": "It wasn't checked against measurements. A measured Sommerfeld coefficient is larger than the bare one, by the electrons' coupling to vibrations and spins.", "at_the_fermi_level_per_ev_and_atom": 0.8}, "run_times": ["r²SCAN ground state and Kubo–Greenwood sums in our DFT code (100 atoms): 374 s on 16 vCPUs (AMD EPYC)."]}